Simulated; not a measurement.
{"property": "hyperfine couplings of a paramagnetic defect, as ESR and ENDOR would see them", "host": "monoclinic ZrO₂", "formula": "ZrO2", "defect": "N on a site of O next to an interstitial F", "symbol": "N_O–F_i", "charge": -1, "spin_S": "1/2", "lies_on": "site 2 of O's 2 kinds (3 Zr at a mean 2.09 Å in the crystal)", "method": "Every coupling is calculated by DFT, and not measured, in the plane-wave PAW program VASP 6.6.1 (a patched build), with the tensors as in Szász, Hornos, Marsman and Gali (Phys. Rev. B 88, 075202). Each is under its method's name: the screened hybrid HSE06; DD-PBE0, an unscreened hybrid with a share of 1/ε∞ = 0.206 of exact exchange (with ε∞ from r²SCAN in our DFT code); the meta-GGA r²SCAN; or the GGA PBEsol. With less exact exchange a trapped carrier tends to spread further. The cell has 144 sites, on r²SCAN's lattice from our DFT code, with the Γ point alone, a cutoff of 400 eV and the PAW files F, N, O and Zr_sv_GW. The starting structure and the spin came from an earlier search over sites, shapes and spins, in r²SCAN and HSE06 in our DFT code. HSE06 relaxed it at that spin, aiming at forces under 0.05 eV/Å. Each method was then made self-consistent at that one structure and spin, from HSE06's orbitals. The contact term includes VASP's perturbative term for the core's polarisation at F, N and O, which VASP finds with a GGA's potential in every method. It leaves out the frozen core's polarisation at Zr. The calculation is scalar-relativistic, with no spin–orbit coupling, and so has no g shift and no orbital term. It has no vibrations either. Nuclear spins, moments and abundances are from EasySpin's table, after Stone (IAEA INDC(NDS)-0658 and 0650).", "lab_check": "For nuclei other than transition-metal guests' own, the method passed its check against 73 measured couplings of 45 centres: HSE06's median error in a coupling's size was 7%, with 65 within 30%. DD-PBE0's was 7%, r²SCAN's 10% and PBEsol's 19%. HSE06's median error in 16 measured quadrupole couplings' sizes was 8%, and 58 of 71 centres had the point group of their source's model. Signs weren't checked, and many of the measured values were read from abstracts or from others' tables. Another 8 measured centres have no finished calculation.", "known_error": "In tests in HSE06 on a few centres, the largest coupling of the atom with the most spin changed by up to 7% in a cell twice as large (5 centres, in SiC, AlN, Si₃N₄ and HfO₂), by up to 3% with a higher cutoff and finer grids (9 centres), and by under 1% when relaxed further (10). In the first two of those tests, weaker couplings changed by up to 11% and 6%. All of those were at the Γ point. For five more centres in smaller cells of InGaZnO₄, In₂O₃ and ZnO, three of them at a mean-value point, the higher cutoff and finer grids changed none by over 4%. In narrower gaps the spin reaches further, and the errors are larger: for Se⁺ in Si, in PBEsol, 512 sites on a mesh changed the nearest Si's coupling by about 20%, and a weaker one by over a factor of two. Each PAW file was tested on a few small radicals or free ions, against all-electron X2C in PySCF in the same functional, with the coupling's operator by our own code. Each isotope below has VASP's error in a for the worst test with s-like spin, and for the worst with pure p or d spin, whose a comes from polarisation alone, where there was such a test. Those errors are percentages of the all-electron HSE06 value, and a positive one lies on the side away from zero. With p or d spin, much of r²SCAN's and PBEsol's difference from HSE06 in a is this error in the core's treatment, so b and the atoms' spins compare the functionals more fairly. The field gradients weren't tested in that way. Quadrupole couplings of B, Zn, Ga, Ge and In may be somewhat off. Searching 61 defects again, with three times the random moves, found a lower state at 7 of their 183 stable charges (4%).", "definitions": "Couplings are for H = S·A·I, with the state's whole spin S, and include the sign of the isotope's magnetic moment. The isotropic part a is the contact term. The axial part b is half of the dipolar principal value of largest size, so an axial tensor has a + 2b along its axis and a − b across it. At g = 2, 28.0 MHz splits a line by 1 mT. Vzz is the electric field gradient's principal value of largest size, and η is |Vxx − Vyy|/|Vzz|. In the methods other than HSE06, b and Vzz are from the principal values whose axes lie nearest to HSE06's. An atom's spin is the net spin, in electrons, of all the space that is nearer to it than to any other atom, so a vacancy's is shared among its neighbours. The parts by angular momentum are those within its PAW sphere, which misses much of a diffuse orbital and can take in some of a neighbour's. Places are in Å from the defect's middle. They and the axes are in the Cartesian frame of the primitive cell below. A small v is a vacancy.", "notes": ["In the search this charge was never the lowest, at any Fermi level in the gap, so it would be seen only out of equilibrium, as after light or irradiation.", "A small a of Zr is rough, and wasn't used in finding the point group. The couplings were calculated with VASP's fine grid doubled. "], "structure_in_HSE06": {"in_words": "One N lies 0.63 Å from a 3-fold site of O, with 3 Zr at 2.12 to 2.18 Å, 1 F at 2.16 Å and 5 O at 2.45 to 2.74 Å. One F lies between the sites, with 1 N at 2.16 Å, 3 Zr at 2.23 to 2.54 Å and 6 O at 2.36 to 2.77 Å. Those two atoms are 2.16 Å apart.", "atoms_as_element_x_y_z_spin": ["N -0.47 -0.55 0.81 0.80", "F 0.47 0.55 -0.81 0.08", "Zr 0.97 -1.62 -0.32 0.01", "Zr -1.83 0.97 0.19 0.00", "Zr 0.59 0.49 2.41 -0.01", "Zr 1.39 0.52 -2.83 0.00", "O 0.36 -1.22 -2.37 0.00", "O 2.20 2.07 -1.52 0.00", "O -0.68 -0.90 3.22 0.07", "O -0.82 2.64 -0.51 0.00", "O 2.66 -0.55 -1.27 0.00", "O -1.08 1.70 2.05 0.00", "O -3.07 -0.59 1.41 0.02", "O 2.15 -0.55 1.37 0.00", "O -0.30 1.64 -3.18 0.00", "O -0.67 -2.85 -0.66 0.00", "O 1.68 2.10 1.14 0.00", "O -2.56 -0.52 -1.25 0.00", "Zr 3.24 0.97 0.13 0.00"]}, "spin_on_all_atoms_by_element": {"HSE06": {"F": 0.08, "N": 0.8, "O": 0.12, "Zr": 0.0}, "DD-PBE0": {"F": 0.08, "N": 0.79, "O": 0.12, "Zr": 0.01}, "r²SCAN": {"F": 0.08, "N": 0.79, "O": 0.13, "Zr": 0.0}, "PBEsol": {"F": 0.1, "N": 0.72, "O": 0.17, "Zr": 0.02}}, "isotopes": {"¹⁹F": {"I": "1/2", "γ/2π_MHz/T": 40.078, "natural_abundance_percent": 100.0, "tests_on_radicals": {"with s-like spin": {"all_electron_a_in_HSE06_MHz": 999, "VASP's_error_percent": {"HSE06": -1, "r²SCAN": 7, "PBEsol": 0}}, "with pure p spin": {"all_electron_a_in_HSE06_MHz": 153, "VASP's_error_percent": {"HSE06": 32, "r²SCAN": 205, "PBEsol": 59}}, "VASP's_error_in_b_in_HSE06_percent": 1}}, "¹⁴N": {"I": "1", "γ/2π_MHz/T": 3.078, "Q_barn": 0.02044, "natural_abundance_percent": 99.632, "tests_on_radicals": {"with s-like spin": {"all_electron_a_in_HSE06_MHz": 127, "VASP's_error_percent": {"HSE06": 2, "r²SCAN": 13, "PBEsol": 5}}, "with pure p spin": {"all_electron_a_in_HSE06_MHz": 26.2, "VASP's_error_percent": {"HSE06": 6, "r²SCAN": 67, "PBEsol": 22}}, "VASP's_error_in_b_in_HSE06_percent": 3}}, "¹⁷O": {"I": "5/2", "γ/2π_MHz/T": -5.774, "Q_barn": -0.0256, "natural_abundance_percent": 0.038, "tests_on_radicals": {"with s-like spin": {"all_electron_a_in_HSE06_MHz": -275, "VASP's_error_percent": {"HSE06": 3, "r²SCAN": 15, "PBEsol": 6}}, "with pure p spin": {"all_electron_a_in_HSE06_MHz": -58.8, "VASP's_error_percent": {"HSE06": 5, "r²SCAN": 69, "PBEsol": 19}}, "VASP's_error_in_b_in_HSE06_percent": 2}}, "⁹¹Zr": {"I": "5/2", "γ/2π_MHz/T": -3.975, "Q_barn": -0.176, "natural_abundance_percent": 11.22, "tests_on_radicals": {"with pure d spin": {"all_electron_a_in_HSE06_MHz": 241, "VASP's_error_percent": {"HSE06": 16, "r²SCAN": 58}}, "with s-like spin": {"all_electron_a_in_HSE06_MHz": -255, "VASP's_error_percent": {"HSE06": -12, "r²SCAN": -9, "PBEsol": -10}}, "VASP's_error_in_b_in_HSE06_percent": 0}}}, "about_the_shells": "No symmetry was imposed on the runs. The approximate point group has those of the crystal's operations that keep the nearby atoms within 0.07 Å (0.2 Å in a flexible network, if its bonds match), and the main spins and their couplings within 15%, in HSE06 or on a mesh if one was run. Spins and tensors are averaged over it, since the supercell and its k-point often have less symmetry than the defect. Where they split like nuclei by more than that, the group found is too low. A shell is the nuclei of one element that lie about as far from the defect's middle and whose principal values match within about 5% of the largest, by symmetry or by chance. Its values are their mean, and its place, neighbours and axis are those of one of them. Only the defect's own atoms, those with the most spin and the most strongly coupled are given, and none that lies nearly as close to the defect's image in the next cell. The values are for one frozen structure, whose spin can be gathered on fewer atoms than ESR finds. A real centre that hops or tunnels between like distortions shows their average, and one on another of the host's sites may differ.", "approximate_point_group": "C1", "shells": [{"nucleus": "¹⁹F", "count": 1, "role": "the defect's own", "place_Å": "0.47 0.55 -0.81", "from_the_nearest_atom_with_the_most_spin_Å": 2.16, "neighbours": "1 N at 2.16 Å, 3 Zr at 2.23 to 2.54 Å and 3 O at 2.36 to 2.47 Å", "spin_on_each_atom": {"HSE06": 0.081, "DD-PBE0": 0.082, "r²SCAN": 0.083, "PBEsol": 0.095}, "spin_in_its_sphere_in_HSE06": {"s": 0.006, "p": 0.065}, "isotropic_a_MHz": {"HSE06": 525, "DD-PBE0": 516, "r²SCAN": 533, "PBEsol": 465}, "core's_part_of_a_in_HSE06_MHz": -94.3, "axial_b_MHz": {"HSE06": 145, "DD-PBE0": 147, "r²SCAN": 149, "PBEsol": 163}, "principal_values_in_HSE06_MHz": [814, 383, 379], "axis_of_b_in_HSE06": "-0.44 -0.50 0.75"}, {"nucleus": "¹⁴N", "count": 1, "role": "the defect's own and the one with the most spin in HSE06", "place_Å": "-0.47 -0.55 0.81", "neighbours": "3 Zr at 2.12 to 2.18 Å and 1 F at 2.16 Å", "spin_on_each_atom": {"HSE06": 0.801, "DD-PBE0": 0.791, "r²SCAN": 0.786, "PBEsol": 0.722}, "spin_in_its_sphere_in_HSE06": {"s": 0.019, "p": 0.529}, "isotropic_a_MHz": {"HSE06": 25.9, "DD-PBE0": 24.3, "r²SCAN": 49.1, "PBEsol": 20.5}, "core's_part_of_a_in_HSE06_MHz": -38.5, "axial_b_MHz": {"HSE06": 37.2, "DD-PBE0": 37.0, "r²SCAN": 37.4, "PBEsol": 33.3}, "principal_values_in_HSE06_MHz": [100, -11.6, -11.0], "axis_of_b_in_HSE06": "-0.48 -0.52 0.70", "quadrupole_coupling_eQVzz/h_MHz": {"HSE06": 5.29, "DD-PBE0": 5.28, "r²SCAN": 5.19, "PBEsol": 4.96}, "η_in_HSE06": 0.06}, {"nucleus": "¹⁷O", "count": 1, "place_Å": "-0.68 -0.90 3.22", "from_the_nearest_atom_with_the_most_spin_Å": 2.45, "neighbours": "3 Zr at 2.05 to 2.11 Å", "spin_on_each_atom": {"HSE06": 0.068, "DD-PBE0": 0.07, "r²SCAN": 0.074, "PBEsol": 0.09}, "spin_in_its_sphere_in_HSE06": {"s": 0.004, "p": 0.058}, "isotropic_a_MHz": {"HSE06": -30.6, "DD-PBE0": -29.8, "r²SCAN": -33.9, "PBEsol": -26.3}, "core's_part_of_a_in_HSE06_MHz": 9.55, "axial_b_MHz": {"HSE06": -11.7, "DD-PBE0": -12.0, "r²SCAN": -12.7, "PBEsol": -14.4}, "principal_values_in_HSE06_MHz": [-53.9, -19.1, -18.7], "axis_of_b_in_HSE06": "-0.10 0.08 0.99", "quadrupole_coupling_eQVzz/h_MHz": {"HSE06": 0.66, "DD-PBE0": 0.63, "r²SCAN": 0.55, "PBEsol": 0.68}, "η_in_HSE06": 0.92}, {"nucleus": "¹⁷O", "count": 1, "place_Å": "-3.07 -0.59 1.41", "from_the_nearest_atom_with_the_most_spin_Å": 2.67, "neighbours": "4 Zr at 2.13 to 2.33 Å", "spin_on_each_atom": {"HSE06": 0.022, "DD-PBE0": 0.022, "r²SCAN": 0.024, "PBEsol": 0.027}, "spin_in_its_sphere_in_HSE06": {"s": 0.002, "p": 0.018}, "isotropic_a_MHz": {"HSE06": -13.2, "DD-PBE0": -13.0, "r²SCAN": -14.3, "PBEsol": -12.0}, "core's_part_of_a_in_HSE06_MHz": 2.8, "axial_b_MHz": {"HSE06": -3.84, "DD-PBE0": -3.91, "r²SCAN": -4.18, "PBEsol": -4.4}, "principal_values_in_HSE06_MHz": [-20.9, -9.43, -9.28], "axis_of_b_in_HSE06": "0.99 -0.01 -0.17", "quadrupole_coupling_eQVzz/h_MHz": {"HSE06": -0.9, "DD-PBE0": -0.91, "r²SCAN": -0.91, "PBEsol": -0.96}, "η_in_HSE06": 0.33}, {"nucleus": "⁹¹Zr", "count": 1, "place_Å": "0.97 -1.62 -0.32", "from_the_nearest_atom_with_the_most_spin_Å": 2.12, "neighbours": "6 O at 2.08 to 2.32 Å, 1 N at 2.12 Å and 1 F at 2.28 Å", "spin_on_each_atom": {"HSE06": 0.006, "DD-PBE0": 0.007, "r²SCAN": 0.006, "PBEsol": 0.009}, "spin_in_its_sphere_in_HSE06": {"s": 0.001, "p": 0.001, "d": 0.003, "f": 0.001}, "isotropic_a_MHz": {"HSE06": -6.08, "DD-PBE0": -6.36, "r²SCAN": -4.35, "PBEsol": -6.63}, "axial_b_MHz": {"HSE06": -2.85, "DD-PBE0": -2.86, "r²SCAN": -2.87, "PBEsol": -2.81}, "principal_values_in_HSE06_MHz": [-11.8, -3.54, -2.91], "axis_of_b_in_HSE06": "-0.58 0.80 0.15", "quadrupole_coupling_eQVzz/h_MHz": {"HSE06": 18.5, "DD-PBE0": 18.4, "r²SCAN": 17.6, "PBEsol": 17.9}, "η_in_HSE06": 0.94}, {"nucleus": "⁹¹Zr", "count": 1, "place_Å": "0.59 0.49 2.41", "from_the_nearest_atom_with_the_most_spin_Å": 2.18, "neighbours": "6 O at 2.05 to 2.32 Å and 1 N at 2.18 Å", "spin_on_each_atom": {"HSE06": -0.009, "DD-PBE0": -0.009, "r²SCAN": -0.011, "PBEsol": -0.006}, "spin_in_its_sphere_in_HSE06": {"s": -0.003, "d": -0.01}, "isotropic_a_MHz": {"HSE06": 9.27, "DD-PBE0": 8.53, "r²SCAN": 10.7, "PBEsol": 7.32}, "axial_b_MHz": {"HSE06": 0.46, "DD-PBE0": 0.44, "r²SCAN": 0.49, "PBEsol": 0.32}, "principal_values_in_HSE06_MHz": [10.2, 9.02, 8.59], "axis_of_b_in_HSE06": "0.33 0.78 0.54", "quadrupole_coupling_eQVzz/h_MHz": {"HSE06": -33.4, "DD-PBE0": -33.4, "r²SCAN": -33.1, "PBEsol": -32.9}, "η_in_HSE06": 0.54}, {"nucleus": "⁹¹Zr", "count": 1, "place_Å": "0.14 -1.64 5.02", "from_the_nearest_atom_with_the_most_spin_Å": 4.4, "neighbours": "7 O at 2.05 to 2.29 Å", "spin_on_each_atom": {"HSE06": 0.004, "DD-PBE0": 0.004, "r²SCAN": 0.005, "PBEsol": 0.006}, "spin_in_its_sphere_in_HSE06": {"s": 0.001, "p": 0.001, "d": 0.003}, "isotropic_a_MHz": {"HSE06": -5.17, "DD-PBE0": -5.71, "r²SCAN": -5.41, "PBEsol": -6.26}, "axial_b_MHz": {"HSE06": -1.2, "DD-PBE0": -1.26, "r²SCAN": -1.32, "PBEsol": -1.69}, "principal_values_in_HSE06_MHz": [-7.58, -4.02, -3.92], "axis_of_b_in_HSE06": "0.47 -0.47 0.74", "quadrupole_coupling_eQVzz/h_MHz": {"HSE06": -29.6, "DD-PBE0": -29.6, "r²SCAN": -29.4, "PBEsol": -28.9}, "η_in_HSE06": 0.46}, {"nucleus": "⁹¹Zr", "count": 1, "place_Å": "-1.83 0.97 0.19", "from_the_nearest_atom_with_the_most_spin_Å": 2.13, "neighbours": "6 O at 2.07 to 2.35 Å, 1 N at 2.13 Å and 1 F at 2.54 Å", "spin_on_each_atom": {"HSE06": -0.003, "DD-PBE0": -0.002, "r²SCAN": -0.004, "PBEsol": -0.001}, "spin_in_its_sphere_in_HSE06": {"p": 0.001, "d": -0.005, "f": 0.001}, "isotropic_a_MHz": {"HSE06": -3.37, "DD-PBE0": -3.85, "r²SCAN": -1.32, "PBEsol": -3.99}, "axial_b_MHz": {"HSE06": -2.03, "DD-PBE0": -2.03, "r²SCAN": -1.96, "PBEsol": -1.95}, "principal_values_in_HSE06_MHz": [-7.44, -1.85, -0.82], "axis_of_b_in_HSE06": "0.94 -0.32 -0.13", "quadrupole_coupling_eQVzz/h_MHz": {"HSE06": -49.2, "DD-PBE0": -49.2, "r²SCAN": -49.0, "PBEsol": -48.6}, "η_in_HSE06": 0.73}], "agreement_between_methods": {"about": "Each is against HSE06. The overlap is 1 − Σ|s − s′|/Σ(|s| + |s′|) over all atoms, and is 1 where their spins are the same. The counts and the mean are over the shells above that have a principal value of 5 MHz or more in HSE06, and the mean is of the changes' sizes, in the principal value whose axis lies nearest to that of HSE06's largest. DD-PBE0 has nearly HSE06's share of exact exchange in this host, so their agreement is little test.", "DD-PBE0": {"overlap_of_the_atoms'_spins": 0.99, "shells_with_the_same_sign_of_a": "8 of 8", "same_strongest_shell": true, "mean_change_in_the_largest_principal_value_percent": 4}, "r²SCAN": {"overlap_of_the_atoms'_spins": 0.98, "shells_with_the_same_sign_of_a": "8 of 8", "same_strongest_shell": true, "mean_change_in_the_largest_principal_value_percent": 14}, "PBEsol": {"overlap_of_the_atoms'_spins": 0.92, "shells_with_the_same_sign_of_a": "8 of 8", "same_strongest_shell": true, "mean_change_in_the_largest_principal_value_percent": 10}}, "host_crystal": {"space_group": "P2_1/c", "primitive_cell_Å": ["5.1534 0.0000 -0.0098", "0.0000 5.2249 0.0000", "-0.8617 0.0000 5.2606"], "supercell_matrix": [[-1, -2, -1], [1, -2, 1], [-2, 1, 1]], "nearest_image_Å": 12.5}, "run_times": ["a rough start in PBEsol or PBEsol+U, an HSE06 relaxation, and the couplings in HSE06 and then in the three other methods, in VASP (145 atoms): 10,149 s on 16 vCPUs (AMD EPYC)."]}